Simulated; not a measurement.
{"formula": "Rb3AgU2Se6", "space_group": "C2/m", "property": "orbital make-up of the electronic states", "method": {"name": "r²SCAN+rVV10, with Löwdin's projections of the states", "program": "our DFT code", "known_error": "In our tests on 61 crystals, our DFT code and VASP agreed within 0.05 eV on a centre and 1 point on a share nine times in ten, but another choice of orbitals often changes a share by 10 to 60% of itself, and typically moves a centre by 0.1 eV, or by 0.3 for an early metal's d and 0.7 for a metal's p."}, "notes": ["Our DFT code projects the states on free atoms' orbitals, made orthogonal by Löwdin's method, and our own script averages over energy, so counts and shares are approximate.", "A shell's centre is the mean energy of the middle 80% of its filled states, over all its element's atoms, and its marks are the means around their 10% and 90% points. Its count includes its share of the bonds, so a formally empty shell has one too.", "Energies are from the Fermi level, and states are counted down to −12 eV, or −17 for Rb 4p, U 6d and Se 4p. A shell may have gaps between its marks, so its centre is a mean and needn't be a level. Weight in a distant band can pull a mark far out, and the centre too.", "In reality the 5f states of U are much changed by spin–orbit coupling and by correlation, which are left out, so their figures are only a rough guide.", "Densities of states are of both spins, and are converged to about 5%, except beside narrow peaks and in dips. Those at the Fermi level are averaged over about 0.1 eV, so beside a steep edge they take in its tail.", "The empty d shell of Rb isn't projected on, though those of Ca, Sr and Ba are. So the other atoms' figures take in part of that weight, and can read up to about a fifth higher than they would beside one of those three.", "The rest of the states lies in shells that aren't named, such as most elements' outer s, or in no orbital, as between the atoms. Most metals' empty p shells aren't projected on, so their neighbours' counts and shares take in part of that weight.", "The d shell of U is wide enough to take in part of the neighbours' states, so its weight in the filled states and at the Fermi level can be too high.", "These states are calculated without spin–orbit coupling, which would split Rb 4p and Se 4p.", "The remaining notes are on the crystal's structure and ground state.", "A partly filled 5f shell has several states in r²SCAN, and a calculation can end in one that is up to 0.1 eV per atom above the lowest, with another gap and another ranking of the magnetic orders.", "The ground state's moments on uranium are the spins alone, without the orbital moments that spin–orbit coupling brings. The real moments on uranium, and their order, may be quite different, or they may vanish.", "r²SCAN puts the filled 5f levels of uranium too high and the empty ones too low, which can close a gap, and then makes its magnetic order unreliable.", "The ground state's two gaps alone don't show whether spin–orbit coupling has inverted the bands.", "r²SCAN+rVV10 can give a metal moments that are too large, or that the real one lacks, and can choose the wrong order."], "caution": "The crystal's structure or ground state is in some doubt; see the notes after the results.", "values": {"filled_shells": {"Rb 4p": {"electrons_per_atom": 6.0, "centre_eV": -11.74, "lower_mark_eV": -12.3, "upper_mark_eV": -11.5}, "Ag 4d": {"electrons_per_atom": 9.9, "centre_eV": -3.63, "lower_mark_eV": -4.1, "upper_mark_eV": -2.1}, "U 6d": {"electrons_per_atom": 2.4, "centre_eV": null, "lower_mark_eV": null, "upper_mark_eV": -2.1}, "U 5f": {"electrons_per_atom": 2.9, "centre_eV": -1.03, "lower_mark_eV": -2.4, "upper_mark_eV": -0.3}, "Se 4p": {"electrons_per_atom": 4.7, "centre_eV": -2.76, "lower_mark_eV": -4.1, "upper_mark_eV": -1.6}}, "states_at_the_fermi_level_per_eV_per_atom": 0.18, "mean_states_per_eV_per_atom_in_ranges_from_the_fermi_level": {"−1.5 to 0 eV": 0.44, "−0.3 to 0 eV": 0.21, "0 to 0.3 eV": 0.21, "0 to 1.5 eV": 0.67}, "shares_at_the_fermi_level_percent": {"U 5f": 80, "Se 4p": 11, "U 6d": 6, "the rest": 3}, "states_at_the_fermi_level_per_eV_per_atom_of_its_element": {"Ag 4d": 0.004, "U 6d": 0.059, "U 5f": 0.85, "Se 4p": 0.041}}, "structure": {"cell": {"a": 7.291, "b": 12.64, "c": 8.241, "beta": 106.87}, "sites": [["Rb", "2a", 0, 0, 0], ["Rb", "4g", 0, 0.3429, 0], ["Ag", "2d", 0, 0.5, 0.5], ["U", "4h", 0, 0.1674, 0.5], ["Se", "4i", 0.218, 0, 0.6943], ["Se", "8j", 0.2417, 0.3245, 0.7008]], "relaxed_in": "r²SCAN+rVV10", "starting_structure": "a calculated one from the Alexandria database"}, "ground_state": {"method": "r²SCAN+rVV10", "program": "our DFT code", "energy_above_hull_meV_per_atom": 45, "magnetic_order": "ferromagnetic", "kind_of_order_is_decided_in_this_method": false}, "notes_on_the_results": {"notes": ["Part of U 6d lies far down, among the s bands, which pull its lower mark down to −12.9 eV, and can pull its centre too, which comes out at −4.48 eV, so neither is given as a value.", "Within 1.5 eV of the Fermi level the density of states, per eV and atom and averaged over about 0.1 eV, is highest (2.50) at the upper end of that range. Unaveraged, it is under 0.002, as in a gap or a very light band, from about −1.63 to −1.37 eV.", "The remaining notes are on the crystal's structure and ground state.", "The magnetic order is undecided, since the states that were compared may fill their orbitals differently.", "The gap depends on the magnetic order: on the k-points of the final runs in r²SCAN+rVV10, an order with opposed spins at +18.4 meV per U has a gap of about 0.4 eV, where the given order has none.", "The ground state's bands, in r²SCAN+rVV10, touch or overlap only slightly, and that functional can close a real gap."]}, "run_times": {"this_property": ["Our DFT code, r²SCAN+rVV10 single point with density of states (12 atoms, 180 k-points, 1,089-point k-mesh for the density of states, spin-polarised): 3.8 min on 16 vCPUs (Intel Xeon)."]}}